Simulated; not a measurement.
{"formula": "Pr12Re5C15", "space_group": "P-62m", "property": "electric field gradients and quadrupole couplings", "method": {"name": "r²SCAN", "program": "our DFT code", "known_error": "In our tests on 74 crystals, 83 quadrupole couplings of various elements lay typically 10% from the measured ones, and within 25% four times in five, though small ones can be far off."}, "notes": ["The gradients are for atoms at rest. Vzz is the tensor's principal value of largest size. A coupling is the size of eQVzz/h, for the isotope's tabulated quadrupole moment Q (Stone, IAEA, INDC(NDS)-0833, 2021). A site's number counts its element's sites in the structure's order. The gradients are calculated with harder PAW data than usual, which can change the gradients at elements other than Re by about a tenth.", "Spin–orbit coupling is left out, which can move the gradients at and beside Re. In our tests it moved some heavy elements' by next to nothing, and Bi's in Bi₂Se₃ by over half.", "In our tests on five metals of lanthanides with 4f in the core, each relaxed in both codes, our DFT code's and VASP's gradients at atoms other than the lanthanide and Pt differed by up to a quarter, and small ones and their asymmetries by more.", "Any hyperfine field from the 4f moments of Pr is left out.", "The remaining notes are on the crystal's structure and ground state.", "Pr is calculated as trivalent, with its 4f electrons held in the core, so their moment and levels are left out. Its PAW file is pslibrary's, regenerated with an added f projector that was set by agreement with VASP.", "The ground state's values with spin–orbit coupling are our DFT code's without it, plus the changes that VASP finds in r²SCAN, since our DFT code can't add it with our PAW files that hold 4f electrons in the core."], "values": {"sites": {"Pr1": {"Vzz_1e21_V_per_m2": null}, "Pr2": {"Vzz_1e21_V_per_m2": null}, "Pr3": {"Vzz_1e21_V_per_m2": null}, "Re1": {"Vzz_1e21_V_per_m2": 58.8, "asymmetry": 0.0, "Vzz_axis": "along c", "isotope": "187Re", "quadrupole_coupling_size_MHz": 2756, "highest_NQR_line_MHz": 827}, "Re2": {"Vzz_1e21_V_per_m2": 73.3, "asymmetry": 0.31, "Vzz_axis": "along c", "isotope": "187Re", "quadrupole_coupling_size_MHz": 3438, "highest_NQR_line_MHz": 1013}, "C1": {"Vzz_1e21_V_per_m2": 2.85, "asymmetry": 0.61}, "C2": {"Vzz_1e21_V_per_m2": -3.03, "asymmetry": 0.38}, "C3": {"Vzz_1e21_V_per_m2": -4.62, "asymmetry": 0.45}, "C4": {"Vzz_1e21_V_per_m2": -3.45, "asymmetry": 0.61}}}, "structure": {"cell": {"a": 11.079, "c": 5.408}, "sites": [["Pr", "3f", 0.2058, 0, 0], ["Pr", "3f", 0.5786, 0, 0], ["Pr", "6k", 0.1868, 0.4577, 0.5], ["Re", "2c", "1/3", "2/3", 0], ["Re", "3g", 0.8468, 0, 0.5], ["C", "3g", 0.2036, 0, 0.5], ["C", "3g", 0.5515, 0, 0.5], ["C", "3g", 0.6733, 0, 0.5], ["C", "6j", 0.1905, 0.4771, 0]], "relaxed_in": "r²SCAN", "starting_structure": "a calculated one from the Materials Project"}, "ground_state": {"method": "r²SCAN", "program": "our DFT code", "energy_above_hull_meV_per_atom": 0, "magnetic_order_without_4f_moments": "none"}, "notes_on_the_results": {"notes": ["In 10²¹ V/m², Vzz comes out as −12.6 (asymmetry 0.66) at Pr1, +7.97 (asymmetry 0.17) at Pr2 and +13.5 (asymmetry 0.13) at Pr3. That isn't given as a value, since the 4f electrons are frozen as a round shell, which leaves out their own gradient.", "By Löwdin's projections, Re1's d orbitals hold 5.60 electrons, and dxy + dx²−y² − (dxz + dyz)/2 − dz² is −0.23, with z along the axis of Vzz; Re2's d orbitals hold 5.79 electrons, and dxy + dx²−y² − (dxz + dyz)/2 − dz² is −0.26, with z along the axis of Vzz. These counts move charge from anions to cations, so they compare only between sites with like neighbours, and to about 0.03 electron. A positive imbalance makes Vzz more positive, but uneven p orbitals, which aren't counted, often outweigh it.", "At C1, C2, C3 and C4, a coarser mesh of k-points may change the gradient by up to a quarter, or by 0.04 × 10²¹ V/m² where it is small."]}, "run_times": {"this_property": ["Our DFT code, r²SCAN single point with electric field gradients, 2 runs (32 atoms, 800 eV cutoff): 82 s (128 k-points) and 1.7 min (250 k-points) on 16 vCPUs (AMD EPYC).", "Our DFT code, r²SCAN single point (32 atoms, 225 k-points): 43 s on 16 vCPUs (AMD EPYC).", "Together these used 61 vCPU-minutes."]}}